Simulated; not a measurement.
{"formula": "TiRu", "space_group": "Pm-3m", "property": "surface energy and work function", "of": {"face": "(1 1 1)", "terminations": ["Ru, with Ti at 0.88 Å beneath it as cut", "Ti, with Ru at 0.88 Å beneath it as cut"]}, "method": {"name": "r²SCAN on a slab", "program": "dft", "known_error": "In our r²SCAN tests, work functions were 0.2 eV too low on average and up to 0.7 (37 faces of 16 crystals), and five elements' mean surface energies within 21% of measurement; compounds' are untested."}, "notes": ["The surface stress is rough: in our test on one face of a metal, it went from 0.8 to 1.9 N/m with the mesh and the thickness.", "The cut breaks 36.8 Ti–Ru (2.66 Å), 18.4 Ru–Ru (3.07 Å) and 18.4 Ti–Ti (3.07 Å) bonds per nm², for the two new faces together.", "The slab's two sides differ, so its energy and stress are their means, and any pair of numbers is in the order of the terminations.", "The slab is bare and stoichiometric. A learned potential (PET-OMat) chose its cut and starting positions, from which r²SCAN relaxed it, with its middle held. A reconstruction may have been missed, and no other thickness was tried."], "structure": {"cell": {"a": 3.066}, "sites": [["Ti", "1a", 0, 0, 0], ["Ru", "1b", 0.5, 0.5, 0.5]], "relaxed_in": "r²SCAN", "starting_structure": "a measured one from the Crystallography Open Database", "slab": {"atoms": 18, "thickness_A": 15.9, "surface_cell": {"a": 4.34, "b": 4.34, "gamma": 60.0}}}, "values": {"mean_surface_energy_J_per_m2": 3.12, "work_function_eV": [4.17, 3.38], "mean_tensile_surface_stress_averaged_over_directions_N_per_m": 2.2, "outer_atoms_move_out_from_slab_middle_A": [{"Ru": -0.25}, {"Ti": -0.15}]}, "ground_state": {"method": "r²SCAN", "program": "dft", "energy_above_hull_meV_per_atom": 0, "magnetic_order": "none"}, "notes_on_the_results": {"notes": ["Another cut of this face gives 3.1 J/m²."]}, "run_times": {"this_property": ["The learned potential PET-OMat, screening and relaxations of candidate slabs, 3 runs (at most 112 atoms): from 20 s (1 face) to 29 s (7 faces) on 16 vCPUs (Intel Xeon), summing to 75 s.", "r²SCAN relaxation in a fixed cell, 5 runs (cell with vacuum): from 24 s (10 atoms, 144 k-points, 4 steps) to 3.7 min (36 atoms, 45 k-points, 8 steps) on 16 vCPUs (AMD EPYC), summing to 7.6 min.", "r²SCAN single point, 4 runs (cell with vacuum): from 12 s (20 atoms, 169 k-points) to 2.8 min (36 atoms, 104 k-points) on 16 vCPUs, summing to 3.8 min.", "r²SCAN single point, 6 runs: from 6 s (2 atoms, 7,128 k-points) to 44 s (4 atoms, 3,848 k-points) on 4 vCPUs (AMD EPYC), summing to 2.3 min.", "Together these used 3.5 vCPU-hours.", "These runs were for 5 cuts of its faces together."]}}